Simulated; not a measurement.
{"formula": "Zr4CuZn", "space_group": "I422", "property": "Bader charges", "method": {"name": "r²SCAN, with Bader's analysis of the density", "program": "our DFT code", "known_error": "In our tests on over 100 crystals, our DFT code's and VASP's mean charges of an element differed by 0.01 e in the median, and by about 0.3 e at most, in perchlorates, where our DFT code's match a calculation with all the electrons."}, "notes": ["A Bader charge is not an oxidation state: in a salt it's usually smaller, and in an alloy it also counts how the atoms share the space.", "Our own script averages the atoms' charges, and gives any maximum of the density on a bond between two like atoms of a non-metal or metalloid to those atoms.", "Electrons between the atoms, as in an electride, count as an atom's unless the density has a maximum there."], "structure": {"cell": {"a": 6.939, "c": 4.862}, "sites": [["Zr", "8j", 0.3459, 0.8459, 0.25], ["Cu", "2a", 0, 0, 0], ["Zn", "2b", 0, 0, 0.5]], "relaxed_in": "r²SCAN", "starting_structure": "a calculated one from the Alexandria database"}, "values": {"mean_charges_e": {"Zr": 0.65, "Cu": -1.29, "Zn": -1.17}, "mean_basin_volumes_Å3": {"Zr": 19.5, "Cu": 19.0, "Zn": 19.2}, "electrons_outside_the_atoms_per_formula_unit": 0.13}, "ground_state": {"method": "r²SCAN", "program": "our DFT code", "energy_above_hull_meV_per_atom": 18, "magnetic_order": "none"}, "notes_on_the_results": {"notes": ["The density has maxima away from the nuclei, whose 0.13 electrons per formula unit belong to no atom.", "The remaining notes are on the crystal's structure and ground state.", "Another structure of this formula, one from OQMD in space group P4/mmm, lies 7 meV per atom below the crystal."]}, "run_times": {"this_property": ["Our DFT code, r²SCAN single point with Bader charges (6 atoms, 720 k-points): 33 s on 4 vCPUs (AMD EPYC)."]}}